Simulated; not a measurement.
{"formula": "YAu2Si2", "space_group": "I4/mmm", "property": "electric field gradients and quadrupole couplings", "method": {"name": "r²SCAN", "program": "dft", "known_error": "These runs use's own PAW data, which differ from the ground state's."}, "notes": ["The gradients are for atoms at rest. Vzz is the tensor's principal value of largest size. A coupling is the size of eQVzz/h, for the isotope's tabulated quadrupole moment Q (Stone, IAEA, INDC(NDS)-0833, 2021).", "Spin–orbit coupling is left out, which can move the gradients at and beside Au. In our tests it moved some heavy elements' by next to nothing, and Bi's in Bi₂Se₃ by over half."], "caution": "Some of these results are doubtful; see the notes after them.", "values": {"sites": {"Y": {"Vzz_1e21_V_per_m2": 0.03}, "Au": {"Vzz_1e21_V_per_m2": -12.2, "asymmetry": 0.0, "Vzz_axis": "along c", "isotope": "197Au", "quadrupole_coupling_size_MHz": 162, "highest_NQR_line_MHz": 80.9}, "Si": {"Vzz_1e21_V_per_m2": -0.09, "asymmetry": 0.0}}}, "structure": {"cell": {"a": 4.248, "c": 10.183}, "sites": [["Y", "2a", 0, 0, 0], ["Au", "4d", 0, 0.5, 0.25], ["Si", "4e", 0, 0, 0.3875]], "relaxed_in": "r²SCAN", "starting_structure": "a calculated one from the Materials Project"}, "ground_state": {"method": "r²SCAN", "program": "dft", "energy_above_hull_meV_per_atom": 7, "magnetic_order": "none"}, "notes_on_the_results": {"notes": ["By Löwdin's projections in the DFT code, Au's d orbitals hold 9.59 electrons, and dxy + dx²−y² − (dxz + dyz)/2 − dz² is +0.03, with z along the axis of Vzz. These counts move charge from anions to cations, so they compare only between sites with like neighbours, and to about 0.03 electron. A positive imbalance makes Vzz more positive, but uneven p orbitals, which aren't counted, often outweigh it.", "The gradient at Au is less sure than the known error says. Those of linear gold(I) were 11 to 38% too small, and those of square-planar gold(III) up to 1.9 mm/s off, most of all where the measured one is near zero.", "At Y and Si, a coarser mesh of k-points may change the gradient by up to a quarter, or by 0.04 × 10²¹ V/m² where it is small.", "At Y the asymmetry comes out as 0.00. Only Vzz is given as a value, and it shows only that the gradient is near zero, since in a metal so small a one may be mostly the k-mesh's noise."]}, "run_times": {"this_property": ["r²SCAN single point with electric field gradients (5 atoms, 4,608 k-points): 41 s on 4 vCPUs (Intel Xeon).", "r²SCAN single point with electric field gradients on a coarser k-mesh as a check (5 atoms, 2,025 k-points): 18 s on 4 vCPUs (Intel Xeon).", "r²SCAN single point (5 atoms, 972 k-points): 4 s on 4 vCPUs (AMD EPYC).", "Together these used 4.2 vCPU-minutes."]}}